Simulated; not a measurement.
{"step": "a step that breaks Al88–O167, Al102–O137, Al108–O135 and O124–H212 and forms Al49–O129, Al99–O135 and O167–H212, which the search gave in place of Al–O + HF → Al–F + H–O", "site": "one of the stack's own Al–O bonds", "place": "2.1 Å into the amorphous Al₂O₃ from interface 1, monolayer MoS₂ under amorphous Al₂O₃", "stack": "amorphous Al₂O₃ on monolayer MoS₂", "model": "The clean cell has 210 atoms and is 12.7 × 11.0 Å in the plane. It repeats 6 Å of monolayer MoS₂ and 13 Å of amorphous Al₂O₃, with no vacuum. The periodic stack alternates unstrained monolayer MoS₂ with amorphous Al₂O₃, whose outermost O atoms are 11 Å apart, across van der Waals gaps. The oxide's faces have 2.9 hydroxyl groups per nm². The oxide was melted and quenched alone, between flat walls, on the learned potential NEP89, and then annealed on the learned potential PET-MAD, while a restraint kept the film from polarising along the normal. This one was chosen from 8 that r²SCAN+rVV10 relaxed, by their energies, gaps, built-in fields and odd coordinations. r²SCAN+rVV10 aged it by keeping whichever of 168 local disturbances lowered it, and relaxed its atoms and its period. It is one model of many possible local structures. The disorder of so small a cell leaves a built-in field of about 0.4 V/nm in the film, in HSE06, which shifts its levels with depth.", "method": "Plane-wave PAW DFT in our DFT code, with waves that fade out about a cutoff of 510 eV and end at 561, the one k-point (¼, ¼, ¼) and 0.01 eV of Gaussian smearing. A model of springs sketched routes for this step, with its possible partners and the sides from which they meet. PET-MAD and another learned potential followed those, and proposed 3 routes. The meta-GGA r²SCAN took a single point at each one's top, and relaxed the ends of each, with all atoms free in a fixed lattice. It ran a climbing-image nudged elastic band of five inner images on 2 of them, and the one with about the lowest top is given, with a preference for the named bonds and for low ends. The screened hybrid HSE06 then relaxed that route's ends and band again. The values in the double range-separated hybrid HISS are single points on HSE06's structures. The values in the GGA RPBE are single points on r²SCAN's structures. In this stack r²SCAN has rVV10 and HSE06 has D3(BJ), and the others have no dispersion. The periodic images of each stage's fitted dipole are removed by this study's own model of layered dielectrics. In the model that corrects for periodic images, the sheet has its bulk crystal's permittivities over one layer's spacing, and a further 0.6 Å of vacuum, with smoothed edges, parts it from the insulator on each side. That width was fitted to the far atoms' potentials in 58 charged states of such stacks with glasses, and in five with h-BN. Every functional's start, top and end were solved with a search for lower electronic states. This is one step at one site of one model, and another mechanism can be lower. The energies have no vibrations, tunnelling or temperature.", "known_errors": "Against 10 measured activation energies of H₂'s reaction with dangling bonds and of the H's loss, with zero-point terms, HSE06 was 0.35 eV off on average (16% of their size). That missed our marks, but beat predicting no change between like cases. The others' mean misses were: HISS 0.36 eV (17%), r²SCAN 0.39 eV (18%). At the Si and Ge of a channel, its barriers counted from H₂ in the gas were on average 0.33 eV too low (21%), and its energies to free an H atom 0.48 eV too high (18%). Some of the measured barriers count from H₂ dissolved in the oxide, which could move that first error by 0.1 eV (6%) either way. Those are all in Si, SiGe, SiC or SiO₂, and no other material's, passivant's or step's energy was checked. In 162 cases drawn at random, a wider search from another seed found a top over 0.1 eV lower in r²SCAN for 11, by up to 1.05 eV (65% of its barrier). In 124 cases, VASP's r²SCAN barrier on the same structures differed by 0.01 eV on average (0.9%).", "notes": ["The path was begun for the named step, so a more direct one between these ends can be much lower.", "In HSE06 and r²SCAN the step between the relaxed ends differs from its name, as O124–H212 also breaks and F211–H212 is parted at both ends.", "In HSE06 and r²SCAN an atom over 5 Å away moves by over 0.4 Å between the ends, so the energies may include a change in the stack itself."], "conventions": "The reaction energy is the end's less the start's. Each is this route's own local minimum, with the reactants or the products side by side, and their lowest form can lie well under it. Atoms keep their numbers in the clean stack, but for added ones and the site's own H, which follow those, and z runs across the layers. Each near atom is given in one periodic image, so a bond may cross the cell's edge. An IAO charge is an atom's charge in our DFT code's intrinsic atomic orbitals.", "bonds_in_HSE06": {"broken": ["Al88–O167", "Al102–O137", "Al108–O135", "O124–H212"], "formed": ["Al49–O129", "Al99–O135", "O167–H212"]}, "barrier_eV": {"HSE06": 0.49, "HISS": 0.51, "r²SCAN": 0.47, "RPBE": 0.44}, "reverse_barrier_eV": {"HSE06": 0.83, "HISS": 0.87, "r²SCAN": 0.77, "RPBE": 0.75}, "reaction_energy_eV": {"HSE06": -0.34, "HISS": -0.36, "r²SCAN": -0.3, "RPBE": -0.31}, "eV over the neutral site alone and HF in the gas": {"start": {"HSE06": 0.01, "HISS": 0.12, "r²SCAN": -0.08, "RPBE": 0.77}, "top": {"HSE06": 0.5, "HISS": 0.63, "r²SCAN": 0.39, "RPBE": 1.21}, "end": {"HSE06": -0.33, "HISS": -0.24, "r²SCAN": -0.38, "RPBE": 0.46}}, "agreement_of_the_functionals": {"spread_of_the_barrier": "0.07 eV, or 14% of HSE06's barrier", "all_give_the_reaction_energy_one_sign": true}, "paths": {"HSE06": {"distance_along_it_angstrom": [0.0, 0.84, 1.59, 2.41, 3.29, 4.16, 5.0], "uncorrected_energy_eV": [0.0, 0.02, 0.3, 0.48, 0.19, -0.27, -0.34], "lengths_angstrom": {"Al49–O129": [2.48, 2.45, 2.43, 2.41, 2.4, 2.3, 2.12], "Al88–O167": [2.04, 2.04, 2.03, 2.08, 2.28, 2.68, 2.73], "Al88–F211": [1.77, 1.79, 2.02, 2.02, 2.01, 1.8, 1.8], "Al99–O135": [2.63, 2.59, 2.58, 2.58, 2.58, 2.43, 2.05], "Al102–O137": [2.08, 2.11, 2.16, 2.19, 2.23, 2.33, 2.46], "Al108–O135": [2.08, 2.1, 2.13, 2.14, 2.14, 2.2, 2.44], "O124–H212": [1.0, 1.02, 1.63, 2.33, 2.61, 2.83, 2.86], "O167–H212": [2.9, 2.85, 2.69, 2.34, 1.53, 1.02, 1.02], "F211–H212": [1.48, 1.42, 0.96, 0.93, 0.98, 1.4, 1.4]}}, "r²SCAN": {"distance_along_it_angstrom": [0.0, 0.62, 1.37, 2.19, 3.26, 4.07, 4.84], "uncorrected_energy_eV": [0.0, 0.07, 0.35, 0.47, 0.09, -0.26, -0.3], "lengths_angstrom": {"Al49–O129": [2.49, 2.46, 2.44, 2.44, 2.42, 2.27, 2.12], "Al88–O167": [2.03, 2.03, 2.04, 2.08, 2.34, 2.67, 2.72], "Al88–F211": [1.78, 1.84, 2.0, 2.0, 1.98, 1.8, 1.8], "Al99–O135": [2.68, 2.66, 2.66, 2.67, 2.66, 2.42, 2.08], "Al102–O137": [2.08, 2.14, 2.17, 2.19, 2.25, 2.37, 2.47], "Al108–O135": [2.09, 2.12, 2.14, 2.14, 2.15, 2.25, 2.44], "O124–H212": [1.01, 1.08, 1.81, 2.33, 2.63, 2.83, 2.85], "O167–H212": [2.9, 2.78, 2.7, 2.32, 1.38, 1.03, 1.03], "F211–H212": [1.49, 1.31, 0.95, 0.94, 1.04, 1.39, 1.4]}}}, "hydrogen's_vibrations_in_r²SCAN": {"moving_atoms_with_all_others_held": ["H212"], "harmonic_modes_per_cm": {"start": [942, 1152, 2851], "top": ["360i", 572, 3670], "end": [1035, 1264, 2496]}, "zero_point_energy_to_add_eV": {"barrier": {"H": -0.044, "D": -0.031}, "reverse_barrier": {"H": -0.034, "D": -0.024}, "reaction_energy": {"H": -0.009, "D": -0.007}}}, "rates": {"about": "Estimates as (kT/h) exp(−barrier/kT), with any zero-point term above, and with no entropy or tunnelling. They are for atoms that already lie as at that end, so the supply of a reactant isn't in them. A barrier under 0.15 eV has none, nor has a path with no top between its ends, or an end that is held or that lies over a dip. The isotope ratio is from the harmonic partition functions of the modes above. An error of 0.1 eV is a factor of 18 at 125 °C, and of 6 at 400 °C.", "forward at 125 °C": {"log10_per_second": {"HSE06": 7.3, "HISS": 7.0, "r²SCAN": 7.5, "RPBE": 7.9}, "spread_in_decades": 0.9, "rate_over_that_with_D_for_every_moving_H": 1.4}, "forward at 400 °C": {"log10_per_second": {"HSE06": 9.8, "HISS": 9.7, "r²SCAN": 10.0, "RPBE": 10.2}, "spread_in_decades": 0.5, "rate_over_that_with_D_for_every_moving_H": 1.3}, "reverse at 125 °C": {"log10_per_second": {"HSE06": 2.8, "HISS": 2.3, "r²SCAN": 3.6, "RPBE": 3.9}, "spread_in_decades": 1.6, "rate_over_that_with_D_for_every_moving_H": 1.3}, "reverse at 400 °C": {"log10_per_second": {"HSE06": 7.2, "HISS": 6.9, "r²SCAN": 7.6, "RPBE": 7.8}, "spread_in_decades": 0.9, "rate_over_that_with_D_for_every_moving_H": 1.2}}, "electrons_in_HSE06": {"gap of monolayer MoS₂, eV": 2.12, "start": {"iao_charges": {"F211": -0.59, "H212": 0.41, "Al88": 1.33, "O167": -0.9}}, "top": {"iao_charges": {"F211": -0.38, "H212": 0.48, "Al88": 1.31, "O167": -0.91}}, "end": {"iao_charges": {"F211": -0.57, "H212": 0.4, "Al88": 1.34, "O167": -0.81}}}, "ends_in_HSE06": {"start": [{"atom": "F211", "bonds_angstrom": {"Al88": 1.775}}, {"atom": "H212", "bonds_angstrom": {"O124": 1.004}}, {"atom": "Al88", "bonds_angstrom": {"O127": 1.769, "F211": 1.775, "O140": 1.838, "O134": 2.019, "O167": 2.041}}, {"atom": "O167", "bonds_angstrom": {"Al91": 1.735, "Al52": 1.805, "Al88": 2.041}, "bond_angles_degrees": [93.6, 125.3, 140.3]}], "end": [{"atom": "F211", "bonds_angstrom": {"Al88": 1.797}}, {"atom": "H212", "bonds_angstrom": {"O167": 1.02}}, {"atom": "Al88", "bonds_angstrom": {"F211": 1.797, "O134": 1.838, "O140": 1.852, "O127": 1.857, "O124": 1.867}}, {"atom": "O167", "bonds_angstrom": {"H212": 1.02, "Al91": 1.776, "Al52": 1.864}, "bond_angles_degrees": [105.4, 111.0, 143.2]}]}, "near_atoms_in_HSE06_angstrom": {"start": {"H212": [-0.87, -0.96, 0.62], "F211": [-0.85, 0.39, 0.02], "O124": [-1.13, -1.33, 1.52], "O167": [0.58, 1.16, 1.97], "Al88": [-1.41, 0.82, 1.65], "S24": [0.96, 0.8, -2.06], "O109": [1.62, -1.69, 1.66], "Al91": [1.76, -0.06, 2.31], "S10": [-0.64, -1.91, -2.05], "Al102": [0.04, -2.58, 2.06], "O127": [-1.4, 2.57, 1.43], "S13": [-2.27, 0.82, -2.11], "O134": [-3.24, 0.1, 1.19], "Al52": [0.38, 2.95, 2.02], "Al82": [-2.96, -1.58, 1.62], "O191": [0.1, -3.88, 0.83], "O202": [3.43, 0.67, 2.11], "O140": [-1.93, 0.85, 3.41], "O131": [1.54, -0.34, 4.06], "O163": [2.37, 3.44, 1.96], "Al63": [-2.88, 3.45, 1.75], "O137": [-1.6, -3.7, 2.68], "Al70": [3.34, 2.26, 2.89], "O159": [-0.01, 3.21, 3.79], "Al90": [-4.63, 1.09, 1.69], "Al60": [-3.32, -0.04, 4.23], "O177": [2.48, 2.1, 4.41], "Al108": [-0.58, -4.15, 4.17], "Al99": [-3.08, -3.18, 4.19], "O129": [-3.96, -4.52, 3.41], "O135": [-2.01, 5.49, 4.86], "Al49": [-6.32, -5.07, 2.89]}, "top, those over 0.1 Å from the start": {"H212": [0.0, 0.0, 0.0], "F211": [-0.75, 0.54, -0.08], "O124": [-1.1, -1.12, 1.71], "Al88": [-1.42, 0.71, 1.81], "S24": [1.01, 0.68, -2.16], "S10": [-0.61, -2.01, -2.1], "Al102": [0.01, -2.42, 2.05], "S13": [-2.27, 0.71, -2.19], "Al82": [-2.85, -1.56, 1.66], "O140": [-1.96, 0.88, 3.53]}, "end, those over 0.1 Å from the start": {"H212": [0.43, 1.01, 0.82], "F211": [-0.7, 0.57, 0.1], "O124": [-1.17, -1.17, 1.74], "O167": [0.96, 1.32, 1.63], "Al88": [-1.68, 0.62, 1.61], "S24": [1.03, 0.72, -2.06], "O109": [1.73, -1.58, 1.55], "Al91": [1.97, 0.0, 2.27], "Al102": [0.11, -2.31, 1.92], "O127": [-1.35, 2.45, 1.54], "S13": [-2.21, 0.73, -2.09], "O134": [-3.33, -0.05, 1.17], "Al82": [-2.88, -1.73, 1.7], "O191": [0.05, -3.77, 0.88], "O202": [3.57, 0.75, 2.1], "O140": [-2.04, 0.82, 3.42], "O131": [1.56, -0.24, 3.98], "O163": [2.42, 3.55, 1.93], "O137": [-1.72, -3.73, 2.75], "Al70": [3.37, 2.36, 2.85], "Al60": [-3.37, -0.17, 4.21], "Al108": [-0.49, -3.95, 4.11], "Al99": [-3.07, -3.42, 4.19], "O129": [-4.21, -4.54, 3.27], "O135": [-2.41, 5.76, 4.89], "Al49": [-6.25, -5.01, 2.91]}}, "other_routes_in_r²SCAN": ["Its top lies 0.29 eV over the given one's, and in it O124–H212 also breaks and F211–H212 doesn't change as named."], "run_times": ["r²SCAN relaxation in our DFT code (210 atoms): 71 s on 16 vCPUs (AMD EPYC).", "r²SCAN single point with a search for lower states in our DFT code, 4 runs (210 to 212 atoms): 210 to 439 s each on 16 vCPUs (AMD EPYC, AMD EPYC 9755, Intel Xeon 6975P-C).", "sketches of the reaction's routes from a model of springs: 5 s on 2 vCPUs (AMD EPYC).", "searches for saddles and their ends with a learned potential, and not DFT (212 atoms): 31 s on one shared H100.", "r²SCAN single point in our DFT code, 3 runs (212 atoms): 31 to 57 s each on 16 vCPUs (AMD EPYC, Intel Xeon).", "r²SCAN relaxation of a reaction's end in our DFT code, 6 runs (212 atoms): 103 to 518 s each on 16 vCPUs (AMD EPYC, Intel Xeon, Intel Xeon 6975P-C).", "search of the reaction's routes with the learned potential PET-MAD (212 atoms): 1,368 s on 16 vCPUs (AMD EPYC).", "r²SCAN elastic band in our DFT code, 2 runs (212 atoms): 478 to 558 s each on 16 vCPUs (AMD EPYC).", "HSE06 relaxation in our DFT code (210 atoms): 489 s on 16 vCPUs (AMD EPYC).", "HSE06 single point with a search for lower states in our DFT code (210 atoms): 40 s on one H200.", "HSE06 relaxation of a reaction's end in our DFT code, 2 runs (212 atoms): 319 to 635 s each on 16 vCPUs (AMD EPYC, AMD EPYC 9755).", "HSE06 elastic band in our DFT code (212 atoms): 3,563 s on 16 vCPUs (Intel Xeon).", "HSE06 single point with a search for lower states in our DFT code, 3 runs (212 atoms): 907 to 1,724 s each on 16 vCPUs (AMD EPYC, Intel Xeon).", "HISS single point with a search for lower states in our DFT code, 3 runs (212 atoms): 2,467 to 3,499 s each on 16 vCPUs (Intel Xeon).", "HISS single point with a search for lower states in our DFT code (210 atoms): 93 s on one H200.", "RPBE single point with a search for lower states in our DFT code, 4 runs (210 to 212 atoms): 82 to 126 s each on 16 vCPUs (AMD EPYC, Intel Xeon).", "r²SCAN displacements of hydrogen in our DFT code, 3 runs (212 atoms): 137 to 227 s each on 16 vCPUs (AMD EPYC, Intel Xeon)."]}